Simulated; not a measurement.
{"material": "amorphous Al₀.₈Sc₀.₂O₁.₅ on Ge", "family": "amorphous insulators on silicon, germanium and other cubic channels", "design": {"channel": "Ge", "host": "Al", "guest": "Sc", "share": 0.2, "nitrogen": 0}, "what": "one periodic stack of amorphous Al₀.₈Sc₀.₂O₁.₅ and Ge(001), with two interfaces", "formula": "Al48Sc12Ge88O106", "method": "A stack is periodic, with two abrupt interfaces on Ge(001), and has no native oxide, interlayer, hydrogen or fixed charge. The insulator has just enough extra anions to take the electrons of the faces' cut bonds. The insulator was melted and quenched between the faces by the learned potential PET-MAD, with every mass set to 25 u, under restraints that keep the channel whole, its back bonds free of anions, the anions apart and the film unpolarised. Then r²SCAN relaxed it for up to about eight steps at one k-point, with the channel's inner planes held, and lined up the two sides by the potentials at their atoms. The insulator's edges are medians over 6 cells of the glass alone, which PET-MAD quenched and r²SCAN relaxed. They are from PBE0 with 1/ε∞ of exact exchange, in one snapshot of PET-MAD's zero-point and 300 K vibrations. The channel's edges are HSE06's at r²SCAN's lattice, with the valence edge raised as spin–orbit coupling raises r²SCAN's. The code is our DFT code, but for the channel's lattice and spin–orbit shift and the glass's ε∞, which are VASP's.", "check_against_measurements": {"summary": "This method failed its check, against internal photoemission from one group on 12 channels and photoemission from seven groups on silicon. Between channels, a change in the insulator's conduction edge over the channel's valence edge was 0.68 eV off (root mean square), where 0.5 was allowed and predicting no change gives 0.70. A change of insulator was 0.69 eV off for electrons, against 0.64, and 0.87 for holes, against 0.92. Without silica, both were about twice as far off as predicting no change. Against internal photoemission, the conduction edges of insulators other than silica lay 0.5 eV too low on silicon, on average, and 0.5 eV too high on germanium. Barriers for holes were 0.7 eV too high on average, and Al₂O₃'s and HfO₂'s on silicon 0.9 to 2.3 eV too high. Nine of the alloy channels weren't compared, SiGe among them. The channel's gap, which the barrier for electrons subtracts, is unchecked, as are the density, the permittivity and the bonds.", "properties": {}}, "caveats": ["The potential feels no long-range field, and it sets where the ions near the interface end up, and so the interface's dipole. Melting eight pairs again in r²SCAN moved their mean barriers by up to 0.7 eV, and the standard errors leave that out.", "A stack has a gap if r²SCAN gives it over 0.3 eV at its one k-point. The others are averaged in, and the mean is unsound if they are the majority.", "By our own rule, a cell is partly crystallised if its cations' strongest Bragg peak is over half a perfect crystal's. Glassy ones have 0.15 to 0.4 of it, and some lie between.", "The hybrid's gaps of these glasses can miss those of real films by about 2 eV either way. Silica's is 9.9 eV against a measured 8.9 (Afanas'ev and Stesmans, 2000)."], "against_photoemission": "This very pair wasn't compared. In the check's Al₂O₃ on Ge, the insulator's conduction edge over the channel's valence edge is 0.58 eV above one group's measured value, and the barrier for holes is 0.48 eV above what follows from that group's gap of the insulator. This design may miss by another amount.", "this_stack": {"electron_barrier_ev": 3.129, "hole_barrier_ev": 3.235, "r2scan_gap_at_one_k_point_ev": 1.078}, "mean_of_all_stacks": {"electron_barrier_ev": 2.719, "hole_barrier_ev": 3.645, "percent_with_a_gap": 90.0}, "partly_crystallised": false, "strongest_bragg_peak_of_the_cations": 0.146, "mean_atom_of_the_channel_faces": {"bonds_to_insulator_anions": 1.938, "bonds_to_insulator_cations": 0.062, "bonds_along_the_face": 0.125, "share_with_under_four_bonds": 0.0}, "largest_force_left_ev_angstrom": 0.563, "quench_ps": 14.1, "structure_from_learned_potential": {"lattice_angstrom": [[11.361, 0.0, 0.0], [0.0, 11.361, 0.0], [0.0, 0.0, 32.457]], "sites_fractional": [["Ge", 0.9853, 0.9882, 0.4362], ["Ge", 0.2991, 0.2925, 0.427], ["Ge", 0.0341, 0.5437, 0.4374], ["Ge", 0.2625, 0.7373, 0.4338], ["Ge", 0.5337, 0.0294, 0.455], ["Ge", 0.7354, 0.2467, 0.4403], ["Ge", 0.4601, 0.4501, 0.4414], ["Ge", 0.7756, 0.7695, 0.4377], ["Ge", 0.1348, 0.3918, 0.393], ["Ge", 0.4006, 0.1262, 0.3925], ["Ge", 0.1379, 0.8827, 0.3943], ["Ge", 0.3918, 0.6133, 0.3933], ["Ge", 0.6274, 0.3857, 0.396], ["Ge", 0.8747, 0.1336, 0.3953], ["Ge", 0.6217, 0.8847, 0.4], ["Ge", 0.8868, 0.6375, 0.392], ["Ge", 0.0044, 0.2572, 0.3523], ["Ge", 0.2588, 0.0105, 0.3508], ["Ge", 0.0103, 0.76, 0.3493], ["Ge", 0.256, 0.5085, 0.3478], ["Ge", 0.5115, 0.2586, 0.3489], ["Ge", 0.7497, 0.0027, 0.3523], ["Ge", 0.506, 0.7554, 0.3525], ["Ge", 0.7562, 0.5068, 0.352], ["Ge", 0.125, 0.125, 0.3063], ["Ge", 0.375, 0.375, 0.3063], ["Ge", 0.125, 0.625, 0.3063], ["Ge", 0.375, 0.875, 0.3063], ["Ge", 0.625, 0.125, 0.3063], ["Ge", 0.875, 0.375, 0.3063], ["Ge", 0.625, 0.625, 0.3063], ["Ge", 0.875, 0.875, 0.3063], ["Ge", 0.0, 0.0, 0.2625], ["Ge", 0.25, 0.25, 0.2625], ["Ge", 0.0, 0.5, 0.2625], ["Ge", 0.25, 0.75, 0.2625], ["Ge", 0.5, 0.0, 0.2625], ["Ge", 0.75, 0.25, 0.2625], ["Ge", 0.5, 0.5, 0.2625], ["Ge", 0.75, 0.75, 0.2625], ["Ge", 0.125, 0.375, 0.2188], ["Ge", 0.375, 0.125, 0.2188], ["Ge", 0.125, 0.875, 0.2188], ["Ge", 0.375, 0.625, 0.2188], ["Ge", 0.625, 0.375, 0.2188], ["Ge", 0.875, 0.125, 0.2188], ["Ge", 0.625, 0.875, 0.2188], ["Ge", 0.875, 0.625, 0.2188], ["Ge", 0.0, 0.25, 0.175], ["Ge", 0.25, 0.0, 0.175], ["Ge", 0.0, 0.75, 0.175], ["Ge", 0.25, 0.5, 0.175], ["Ge", 0.5, 0.25, 0.175], ["Ge", 0.75, 0.0, 0.175], ["Ge", 0.5, 0.75, 0.175], ["Ge", 0.75, 0.5, 0.175], ["Ge", 0.125, 0.125, 0.1313], ["Ge", 0.375, 0.375, 0.1313], ["Ge", 0.125, 0.625, 0.1313], ["Ge", 0.375, 0.875, 0.1313], ["Ge", 0.625, 0.125, 0.1313], ["Ge", 0.875, 0.375, 0.1313], ["Ge", 0.625, 0.625, 0.1313], ["Ge", 0.875, 0.875, 0.1313], ["Ge", 0.0043, 0.0045, 0.0866], ["Ge", 0.249, 0.2482, 0.0869], ["Ge", 0.9976, 0.5016, 0.0866], ["Ge", 0.2513, 0.7516, 0.0871], ["Ge", 0.5096, 0.9959, 0.0852], ["Ge", 0.7523, 0.2471, 0.0847], ["Ge", 0.5033, 0.5002, 0.0862], ["Ge", 0.7483, 0.7506, 0.0853], ["Ge", 0.115, 0.3681, 0.0437], ["Ge", 0.3841, 0.1274, 0.0453], ["Ge", 0.1402, 0.8894, 0.0438], ["Ge", 0.3846, 0.6358, 0.0435], ["Ge", 0.6292, 0.3776, 0.0411], ["Ge", 0.8888, 0.1302, 0.0396], ["Ge", 0.6353, 0.8737, 0.0359], ["Ge", 0.8708, 0.6245, 0.0416], ["Ge", 0.9786, 0.281, 0.9904], ["Ge", 0.2879, 0.9935, 0.9979], ["Ge", 0.0022, 0.7659, 0.007], ["Ge", 0.2592, 0.4904, 0.0095], ["Ge", 0.4917, 0.26, 0.9991], ["Ge", 0.7944, 0.9832, 0.995], ["Ge", 0.4855, 0.7664, 0.992], ["Ge", 0.76, 0.4877, 0.9944], ["O", 0.6553, 0.227, 0.6535], ["Al", 0.5627, 0.3187, 0.7834], ["Sc", 0.7099, 0.3981, 0.6765], ["O", 0.385, 0.8815, 0.9802], ["O", 0.6717, 0.1756, 0.8752], ["O", 0.0597, 0.4706, 0.8933], ["Al", 0.713, 0.9893, 0.5357], ["O", 0.6241, 0.5008, 0.5681], ["O", 0.0345, 0.0255, 0.4864], ["O", 0.2245, 0.8732, 0.6456], ["O", 0.5443, 0.1914, 0.9548], ["O", 0.5525, 0.6021, 0.7718], ["O", 0.2299, 0.7226, 0.805], ["Al", 0.9298, 0.3443, 0.6037], ["Al", 0.8033, 0.3244, 0.7645], ["Al", 0.2232, 0.8318, 0.8837], ["Al", 0.0699, 0.7177, 0.7904], ["Al", 0.342, 0.2156, 0.5696], ["O", 0.392, 0.0528, 0.5749], ["Al", 0.9992, 0.0692, 0.6242], ["Al", 0.5009, 0.0146, 0.7789], ["O", 0.9084, 0.8711, 0.9759], ["O", 0.5037, 0.0109, 0.6501], ["Al", 0.4191, 0.9958, 0.6937], ["O", 0.2206, 0.9275, 0.5233], ["O", 0.9621, 0.5125, 0.4822], ["Al", 0.7316, 0.1443, 0.6152], ["Sc", 0.481, 0.7636, 0.748], ["O", 0.0029, 0.0567, 0.823], ["Sc", 0.9908, 0.8279, 0.7137], ["O", 0.9802, 0.6743, 0.7488], ["O", 0.8151, 0.4357, 0.6257], ["O", 0.2043, 0.9288, 0.8384], ["O", 0.9617, 0.6828, 0.8997], ["Al", 0.6459, 0.1106, 0.9229], ["O", 0.4906, 0.3213, 0.8347], ["Sc", 0.1718, 0.7324, 0.5232], ["O", 0.3871, 0.0292, 0.4762], ["O", 0.8458, 0.8638, 0.8922], ["O", 0.6086, 0.7525, 0.6999], ["O", 0.0823, 0.5723, 0.8167], ["Sc", 0.3132, 0.7218, 0.6705], ["O", 0.0889, 0.9057, 0.903], ["Al", 0.07, 0.545, 0.6583], ["O", 0.8438, 0.2057, 0.7978], ["Al", 0.0974, 0.0151, 0.8629], ["Sc", 0.8816, 0.0803, 0.7036], ["Al", 0.3214, 0.4198, 0.936], ["O", 0.7713, 0.9886, 0.8275], ["O", 0.4404, 0.3123, 0.5481], ["O", 0.9039, 0.9565, 0.7496], ["O", 0.767, 0.0716, 0.953], ["Sc", 0.217, 0.9668, 0.585], ["Al", 0.5798, 0.6476, 0.6624], ["O", 0.2804, 0.0598, 0.7084], ["Al", 0.0566, 0.3143, 0.7232], ["Al", 0.9394, 0.5318, 0.7371], ["Al", 0.0889, 0.3094, 0.8955], ["O", 0.7137, 0.7524, 0.8435], ["Al", 0.0905, 0.6055, 0.9199], ["O", 0.4035, 0.1169, 0.8858], ["O", 0.2113, 0.1534, 0.5497], ["O", 0.0303, 0.2516, 0.9421], ["O", 0.3296, 0.7646, 0.4822], ["Sc", 0.2994, 0.2097, 0.7457], ["O", 0.6812, 0.2846, 0.7286], ["O", 0.1439, 0.1501, 0.8801], ["O", 0.5175, 0.693, 0.9467], ["O", 0.3273, 0.501, 0.8421], ["Al", 0.222, 0.603, 0.8393], ["O", 0.7133, 0.0319, 0.704], ["Al", 0.4583, 0.4528, 0.8598], ["O", 0.8665, 0.5988, 0.5573], ["Al", 0.9788, 0.4751, 0.8395], ["O", 0.7987, 0.2967, 0.4851], ["Al", 0.8266, 0.6654, 0.6736], ["Al", 0.003, 0.2099, 0.8072], ["O", 0.1264, 0.5655, 0.5456], ["O", 0.3652, 0.8604, 0.8947], ["O", 0.8404, 0.0812, 0.5254], ["O", 0.501, 0.8403, 0.5707], ["O", 0.366, 0.3717, 0.9868], ["Al", 0.1639, 0.2512, 0.6388], ["O", 0.6502, 0.0442, 0.5826], ["O", 0.2126, 0.2412, 0.4668], ["O", 0.0042, 0.7949, 0.5221], ["O", 0.1251, 0.8494, 0.7556], ["O", 0.6951, 0.5253, 0.9482], ["Al", 0.7505, 0.5428, 0.5916], ["O", 0.4474, 0.366, 0.7491], ["O", 0.9114, 0.2529, 0.7177], ["O", 0.8776, 0.3959, 0.9791], ["Al", 0.7115, 0.8951, 0.8676], ["O", 0.0491, 0.4657, 0.706], ["O", 0.7174, 0.6436, 0.634], ["Sc", 0.2074, 0.0903, 0.4963], ["O", 0.4939, 0.0995, 0.7262], ["O", 0.2136, 0.5879, 0.6437], ["Sc", 0.2301, 0.4925, 0.5915], ["Al", 0.4795, 0.5134, 0.7331], ["Al", 0.6219, 0.1558, 0.7013], ["O", 0.5007, 0.4927, 0.49], ["O", 0.0275, 0.9918, 0.6779], ["O", 0.3962, 0.8478, 0.7011], ["O", 0.454, 0.4588, 0.9156], ["O", 0.2497, 0.3115, 0.9098], ["O", 0.2507, 0.0767, 0.9555], ["Al", 0.9532, 0.9537, 0.5321], ["O", 0.7661, 0.7009, 0.4849], ["Al", 0.5131, 0.9801, 0.5985], ["O", 0.2701, 0.3159, 0.6066], ["Al", 0.4618, 0.966, 0.8823], ["Al", 0.1829, 0.9968, 0.6739], ["O", 0.6036, 0.9008, 0.7595], ["O", 0.3752, 0.142, 0.7938], ["Sc", 0.6777, 0.5815, 0.8171], ["O", 0.388, 0.5597, 0.5656], ["Al", 0.8501, 0.2404, 0.5315], ["O", 0.852, 0.5688, 0.8382], ["Al", 0.9062, 0.945, 0.8033], ["O", 0.1778, 0.0935, 0.6312], ["O", 0.96, 0.8028, 0.82], ["O", 0.0538, 0.4448, 0.6172], ["Al", 0.7271, 0.1384, 0.8272], ["Al", 0.4736, 0.164, 0.8379], ["O", 0.5799, 0.5524, 0.8662], ["O", 0.1437, 0.6503, 0.4564], ["Al", 0.5698, 0.5676, 0.9216], ["O", 0.8109, 0.872, 0.5446], ["O", 0.113, 0.2402, 0.7684], ["O", 0.2831, 0.7752, 0.57], ["O", 0.8099, 0.5367, 0.7064], ["O", 0.926, 0.4215, 0.7746], ["O", 0.8493, 0.0704, 0.6395], ["O", 0.821, 0.8085, 0.6954], ["Al", 0.495, 0.4558, 0.5438], ["O", 0.3875, 0.901, 0.7766], ["O", 0.179, 0.274, 0.6921], ["Al", 0.9657, 0.8253, 0.9236], ["O", 0.9538, 0.3568, 0.5481], ["O", 0.5699, 0.5036, 0.6857], ["O", 0.5184, 0.003, 0.8339], ["O", 0.9795, 0.6702, 0.6643], ["O", 0.3802, 0.6245, 0.7181], ["O", 0.4548, 0.6858, 0.6345], ["O", 0.6067, 0.96, 0.9045], ["O", 0.6898, 0.4067, 0.7927], ["O", 0.5926, 0.9606, 0.5014], ["O", 0.8032, 0.2438, 0.583], ["Al", 0.2721, 0.1563, 0.9107], ["Al", 0.8582, 0.7326, 0.527], ["Al", 0.693, 0.8786, 0.7159], ["O", 0.6087, 0.1653, 0.4561], ["Sc", 0.3973, 0.8977, 0.5201], ["Al", 0.4183, 0.7068, 0.5828], ["O", 0.8692, 0.8924, 0.4504], ["O", 0.0122, 0.2275, 0.6258], ["O", 0.6016, 0.1662, 0.7949], ["O", 0.2174, 0.5232, 0.9559], ["Al", 0.8674, 0.7195, 0.8576], ["O", 0.0293, 0.9879, 0.579], ["Al", 0.9855, 0.5044, 0.5351], ["O", 0.0715, 0.7192, 0.9612], ["O", 0.196, 0.6789, 0.8869], ["O", 0.01, 0.3176, 0.846], ["Al", 0.2457, 0.8716, 0.79]]}, "structure_after_r2scan": {"lattice_angstrom": [[11.361, 0.0, 0.0], [0.0, 11.361, 0.0], [0.0, 0.0, 32.457]], "sites_fractional": [["Ge", 0.9739, 0.9785, 0.4372], ["Ge", 0.2912, 0.2972, 0.4336], ["Ge", 0.0243, 0.5231, 0.4379], ["Ge", 0.2388, 0.729, 0.4326], ["Ge", 0.5692, 0.9963, 0.446], ["Ge", 0.7323, 0.2416, 0.4373], ["Ge", 0.4526, 0.4515, 0.4408], ["Ge", 0.7798, 0.754, 0.4351], ["Ge", 0.1324, 0.3806, 0.3931], ["Ge", 0.3654, 0.1195, 0.3996], ["Ge", 0.1217, 0.8737, 0.3947], ["Ge", 0.3792, 0.612, 0.3945], ["Ge", 0.6186, 0.3792, 0.3966], ["Ge", 0.8773, 0.1307, 0.3956], ["Ge", 0.6378, 0.8616, 0.393], ["Ge", 0.8858, 0.6205, 0.3913], ["Ge", 0.0027, 0.2532, 0.3509], ["Ge", 0.2479, 0.9989, 0.3514], ["Ge", 0.0016, 0.7511, 0.3485], ["Ge", 0.2499, 0.5031, 0.3478], ["Ge", 0.5005, 0.243, 0.3526], ["Ge", 0.7538, 0.0019, 0.3504], ["Ge", 0.4977, 0.7471, 0.3511], ["Ge", 0.7475, 0.4987, 0.351], ["Ge", 0.125, 0.125, 0.3063], ["Ge", 0.375, 0.375, 0.3063], ["Ge", 0.125, 0.625, 0.3063], ["Ge", 0.375, 0.875, 0.3063], ["Ge", 0.625, 0.125, 0.3063], ["Ge", 0.875, 0.375, 0.3063], ["Ge", 0.625, 0.625, 0.3063], ["Ge", 0.875, 0.875, 0.3063], ["Ge", 0.0, 0.0, 0.2625], ["Ge", 0.25, 0.25, 0.2625], ["Ge", 0.0, 0.5, 0.2625], ["Ge", 0.25, 0.75, 0.2625], ["Ge", 0.5, 0.0, 0.2625], ["Ge", 0.75, 0.25, 0.2625], ["Ge", 0.5, 0.5, 0.2625], ["Ge", 0.75, 0.75, 0.2625], ["Ge", 0.125, 0.375, 0.2188], ["Ge", 0.375, 0.125, 0.2188], ["Ge", 0.125, 0.875, 0.2188], ["Ge", 0.375, 0.625, 0.2188], ["Ge", 0.625, 0.375, 0.2188], ["Ge", 0.875, 0.125, 0.2188], ["Ge", 0.625, 0.875, 0.2188], ["Ge", 0.875, 0.625, 0.2188], ["Ge", 0.0, 0.25, 0.175], ["Ge", 0.25, 0.0, 0.175], ["Ge", 0.0, 0.75, 0.175], ["Ge", 0.25, 0.5, 0.175], ["Ge", 0.5, 0.25, 0.175], ["Ge", 0.75, 0.0, 0.175], ["Ge", 0.5, 0.75, 0.175], ["Ge", 0.75, 0.5, 0.175], ["Ge", 0.125, 0.125, 0.1313], ["Ge", 0.375, 0.375, 0.1313], ["Ge", 0.125, 0.625, 0.1313], ["Ge", 0.375, 0.875, 0.1313], ["Ge", 0.625, 0.125, 0.1313], ["Ge", 0.875, 0.375, 0.1313], ["Ge", 0.625, 0.625, 0.1313], ["Ge", 0.875, 0.875, 0.1313], ["Ge", 0.0031, 0.0044, 0.0875], ["Ge", 0.247, 0.2484, 0.0878], ["Ge", 0.9957, 0.5007, 0.0873], ["Ge", 0.2499, 0.7509, 0.0879], ["Ge", 0.5076, 0.9955, 0.0859], ["Ge", 0.7488, 0.2473, 0.0858], ["Ge", 0.5012, 0.5, 0.0871], ["Ge", 0.7458, 0.7506, 0.0866], ["Ge", 0.1102, 0.3645, 0.0445], ["Ge", 0.3763, 0.1225, 0.0465], ["Ge", 0.1334, 0.8841, 0.0445], ["Ge", 0.3778, 0.6292, 0.0442], ["Ge", 0.62, 0.3722, 0.0418], ["Ge", 0.8792, 0.1241, 0.0416], ["Ge", 0.6273, 0.8674, 0.0371], ["Ge", 0.8624, 0.6195, 0.0434], ["Ge", 0.9692, 0.2726, 0.9946], ["Ge", 0.2811, 0.9854, 0.0002], ["Ge", 0.9904, 0.7618, 0.0102], ["Ge", 0.254, 0.4838, 0.0103], ["Ge", 0.4794, 0.255, 0.0003], ["Ge", 0.7825, 0.9775, 0.9974], ["Ge", 0.4787, 0.7569, 0.9934], ["Ge", 0.7521, 0.4825, 0.9964], ["O", 0.6289, 0.211, 0.655], ["Al", 0.544, 0.3098, 0.7816], ["Sc", 0.6753, 0.3886, 0.676], ["O", 0.3818, 0.8761, 0.9836], ["O", 0.6584, 0.1666, 0.8776], ["O", 0.0423, 0.4585, 0.9011], ["Al", 0.6886, 0.977, 0.5381], ["O", 0.5809, 0.5119, 0.5701], ["O", 0.0118, 0.0158, 0.4891], ["O", 0.2183, 0.8751, 0.6422], ["O", 0.5298, 0.1824, 0.9567], ["O", 0.5297, 0.5906, 0.7717], ["O", 0.2093, 0.7018, 0.8072], ["Al", 0.8964, 0.3353, 0.6039], ["Al", 0.7798, 0.3044, 0.7632], ["Al", 0.2033, 0.8237, 0.8871], ["Al", 0.0459, 0.6966, 0.7936], ["Al", 0.3007, 0.2381, 0.5811], ["O", 0.3646, 0.0969, 0.5886], ["Al", 0.9742, 0.0624, 0.6231], ["Al", 0.4737, 0.9983, 0.7799], ["O", 0.8947, 0.8647, 0.9789], ["O", 0.4827, 0.992, 0.653], ["Al", 0.3898, 0.9817, 0.6948], ["O", 0.2512, 0.0015, 0.5198], ["O", 0.9461, 0.4924, 0.4819], ["Al", 0.7072, 0.1287, 0.6175], ["Sc", 0.4531, 0.7501, 0.749], ["O", 0.9754, 0.0446, 0.8285], ["Sc", 0.9627, 0.8115, 0.7179], ["O", 0.9548, 0.6537, 0.7523], ["O", 0.7755, 0.4253, 0.6239], ["O", 0.1789, 0.9128, 0.8407], ["O", 0.9442, 0.6704, 0.903], ["Al", 0.6299, 0.1008, 0.9243], ["O", 0.47, 0.3132, 0.8341], ["Sc", 0.1438, 0.7048, 0.5229], ["O", 0.4109, 0.0134, 0.4401], ["O", 0.823, 0.8481, 0.896], ["O", 0.5748, 0.7443, 0.6978], ["O", 0.0608, 0.5559, 0.8234], ["Sc", 0.2832, 0.7118, 0.6722], ["O", 0.0688, 0.8967, 0.9066], ["Al", 0.0378, 0.5376, 0.6548], ["O", 0.818, 0.1961, 0.8014], ["Al", 0.0769, 0.0041, 0.8659], ["Sc", 0.8587, 0.0572, 0.7045], ["Al", 0.3095, 0.4139, 0.9355], ["O", 0.7479, 0.9749, 0.8298], ["O", 0.3598, 0.3654, 0.5591], ["O", 0.8842, 0.9436, 0.7532], ["O", 0.7503, 0.0623, 0.9552], ["Sc", 0.2023, 0.9812, 0.5845], ["Al", 0.5454, 0.6449, 0.6584], ["O", 0.2506, 0.0459, 0.7092], ["Al", 0.0137, 0.3073, 0.7299], ["Al", 0.9112, 0.52, 0.7323], ["Al", 0.0713, 0.2954, 0.9002], ["O", 0.6944, 0.7385, 0.8458], ["Al", 0.0761, 0.598, 0.9242], ["O", 0.3863, 0.112, 0.8868], ["O", 0.1663, 0.1802, 0.5619], ["O", 0.0126, 0.2343, 0.946], ["O", 0.2914, 0.7766, 0.4814], ["Sc", 0.2519, 0.1904, 0.749], ["O", 0.6492, 0.2726, 0.7298], ["O", 0.1267, 0.1388, 0.883], ["O", 0.5077, 0.6806, 0.9483], ["O", 0.3038, 0.4864, 0.8548], ["Al", 0.2028, 0.5895, 0.8439], ["O", 0.6892, 0.0184, 0.7058], ["Al", 0.4444, 0.4399, 0.8623], ["O", 0.8357, 0.584, 0.5558], ["Al", 0.9607, 0.467, 0.8513], ["O", 0.7596, 0.2808, 0.4877], ["Al", 0.7934, 0.6593, 0.6735], ["Al", 0.9731, 0.1983, 0.8133], ["O", 0.0985, 0.5482, 0.545], ["O", 0.3433, 0.8592, 0.8986], ["O", 0.8138, 0.0674, 0.5266], ["O", 0.4423, 0.8689, 0.5682], ["O", 0.3551, 0.3661, 0.9877], ["Al", 0.1242, 0.2426, 0.6472], ["O", 0.6213, 0.036, 0.5831], ["O", 0.2129, 0.2613, 0.4776], ["O", 0.9806, 0.783, 0.5217], ["O", 0.1004, 0.828, 0.7587], ["O", 0.6892, 0.5178, 0.9493], ["Al", 0.7159, 0.5379, 0.591], ["O", 0.4274, 0.3607, 0.7496], ["O", 0.8776, 0.2273, 0.7195], ["O", 0.872, 0.3907, 0.9841], ["Al", 0.6914, 0.8812, 0.87], ["O", 0.0181, 0.4517, 0.7008], ["O", 0.6884, 0.643, 0.6326], ["Sc", 0.1441, 0.1331, 0.5078], ["O", 0.4693, 0.0792, 0.7281], ["O", 0.1817, 0.5848, 0.6412], ["Sc", 0.2085, 0.4807, 0.5909], ["Al", 0.456, 0.5042, 0.7318], ["Al", 0.5947, 0.1404, 0.703], ["O", 0.4727, 0.4963, 0.4908], ["O", 0.0025, 0.9632, 0.6795], ["O", 0.3599, 0.8358, 0.7048], ["O", 0.4501, 0.4416, 0.9185], ["O", 0.2309, 0.3007, 0.9146], ["O", 0.2406, 0.0677, 0.958], ["Al", 0.9279, 0.9404, 0.5323], ["O", 0.7492, 0.6926, 0.4826], ["Al", 0.4767, 0.9967, 0.6005], ["O", 0.2336, 0.3206, 0.622], ["Al", 0.4425, 0.9605, 0.8837], ["Al", 0.1554, 0.9812, 0.674], ["O", 0.5764, 0.8844, 0.7606], ["O", 0.345, 0.1295, 0.795], ["Sc", 0.6597, 0.568, 0.8166], ["O", 0.3419, 0.5975, 0.5595], ["Al", 0.8163, 0.2259, 0.533], ["O", 0.8316, 0.552, 0.8431], ["Al", 0.884, 0.9307, 0.8066], ["O", 0.1377, 0.0869, 0.6348], ["O", 0.9374, 0.7869, 0.8229], ["O", 0.0129, 0.4456, 0.6123], ["Al", 0.7009, 0.125, 0.8288], ["Al", 0.447, 0.1562, 0.8366], ["O", 0.5639, 0.5414, 0.8668], ["O", 0.1289, 0.6343, 0.4569], ["Al", 0.5616, 0.5556, 0.9225], ["O", 0.7853, 0.8578, 0.5456], ["O", 0.0795, 0.226, 0.7744], ["O", 0.2265, 0.8003, 0.5648], ["O", 0.7769, 0.5274, 0.7046], ["O", 0.9083, 0.3984, 0.7659], ["O", 0.8257, 0.0498, 0.6387], ["O", 0.7914, 0.796, 0.6997], ["Al", 0.4489, 0.4861, 0.5447], ["O", 0.3624, 0.8836, 0.7806], ["O", 0.1369, 0.2548, 0.7004], ["Al", 0.9464, 0.8142, 0.9263], ["O", 0.924, 0.3375, 0.5475], ["O", 0.5392, 0.4993, 0.6822], ["O", 0.4947, 0.9949, 0.8347], ["O", 0.9479, 0.6604, 0.6664], ["O", 0.3541, 0.6123, 0.7174], ["O", 0.4191, 0.6934, 0.6313], ["O", 0.5873, 0.9506, 0.9058], ["O", 0.6732, 0.3964, 0.7923], ["O", 0.5726, 0.9597, 0.5001], ["O", 0.7733, 0.2298, 0.5846], ["Al", 0.2565, 0.1469, 0.913], ["Al", 0.8346, 0.7196, 0.5265], ["Al", 0.6599, 0.8659, 0.7157], ["O", 0.6087, 0.1422, 0.4406], ["Sc", 0.381, 0.9084, 0.5081], ["Al", 0.3621, 0.7367, 0.5828], ["O", 0.8531, 0.8878, 0.4506], ["O", 0.9755, 0.2232, 0.6302], ["O", 0.577, 0.1567, 0.7962], ["O", 0.2103, 0.5194, 0.9575], ["Al", 0.8461, 0.7053, 0.8611], ["O", 0.0109, 0.9868, 0.5763], ["Al", 0.9576, 0.4861, 0.5359], ["O", 0.0553, 0.7104, 0.9644], ["O", 0.1774, 0.6716, 0.8902], ["O", 0.9848, 0.3082, 0.8519], ["Al", 0.2206, 0.8519, 0.7927]]}, "definitions": "The barrier for holes is the channel's valence edge less the insulator's, and that for electrons is the insulator's conduction edge less the channel's. By our own rule, the glass's valence edge passes over one filled level for every 20 anions, which in oxides usually puts it 0.2 to 0.7 eV under the highest, and with nitrogen can put it further. Its conduction edge passes over up to as many empty levels that are spread over fewer than ten atoms.", "run_times": ["r²SCAN and HSE06 on the channel's crystal in our DFT code (8 atoms): 44 s on 16 vCPUs (Intel Xeon).", "melt, quench and vibrations of the glass with PET-MAD, 6 runs (125 atoms): 2,991 to 3,122 s each on 4 vCPUs (AMD EPYC).", "r²SCAN relaxation of the glass in our DFT code, 6 runs (125 atoms): 108 to 453 s each on 16 vCPUs (AMD EPYC, Intel Xeon).", "levels of the glass in our DFT code, once with HSE06 and twice with dielectric-dependent PBE0, 6 runs (125 atoms): 178 to 411 s each on 16 vCPUs (AMD EPYC, Intel Xeon).", "melt and quench of the insulator on the channel with PET-MAD, 10 runs (254 atoms): 588 to 1,617 s each on 16 vCPUs (AMD EPYC, Intel Xeon).", "r²SCAN relaxation of the stack in our DFT code, 10 runs (254 atoms): 289 to 778 s each on 16 vCPUs (AMD EPYC, Intel Xeon)."]}